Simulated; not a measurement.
{"material": "amorphous Ta₀.₈La₀.₂O₂.₃ on InAs", "family": "amorphous insulators on silicon, germanium and other cubic channels", "design": {"channel": "InAs", "host": "Ta", "guest": "La", "share": 0.2, "nitrogen": 0}, "what": "one cell of amorphous Ta₀.₈La₀.₂O₂.₃", "formula": "La6Ta24O69", "method": "Quenched from the melt with the learned potential PET-MAD, which also gave the vibrations, and relaxed with its cell in r²SCAN (our DFT code). The gap with vibrations is from one snapshot, so its difference from the gap at rest is noisy. A gap is at Γ. It passes over one filled level for every 20 anions, and up to as many empty ones that are spread over fewer than ten atoms. The optical permittivity is from r²SCAN in VASP.", "check_against_measurements": {"summary": "This method failed its check, against internal photoemission from one group on 12 channels and photoemission from seven groups on silicon. Between channels, a change in the insulator's conduction edge over the channel's valence edge was 0.68 eV off (root mean square), where 0.5 was allowed and predicting no change gives 0.70. A change of insulator was 0.69 eV off for electrons, against 0.64, and 0.87 for holes, against 0.92. Without silica, both were about twice as far off as predicting no change. Against internal photoemission, the conduction edges of insulators other than silica lay 0.5 eV too low on silicon, on average, and 0.5 eV too high on germanium. Barriers for holes were 0.7 eV too high on average, and Al₂O₃'s and HfO₂'s on silicon 0.9 to 2.3 eV too high. Nine of the alloy channels weren't compared, SiGe among them. The channel's gap, which the barrier for electrons subtracts, is unchecked, as are the density, the permittivity and the bonds.", "properties": {}}, "caveats": ["By our own rule, a cell is partly crystallised if its cations' strongest Bragg peak is over half a perfect crystal's. Glassy ones have 0.15 to 0.4 of it, and some lie between.", "The hybrid's gaps of these glasses can miss those of real films by about 2 eV either way. Silica's is 9.9 eV against a measured 8.9 (Afanas'ev and Stesmans, 2000)."], "quench_ps": 14.4, "partly_crystallised": false, "density_g_cm3": 6.895, "optical_permittivity_zz": 3.921, "gap_ev": {"r2scan": 4.017, "hse06": 5.087, "dielectric_dependent_pbe0": 5.903, "dielectric_dependent_pbe0_with_vibrations": 5.783}, "cations": {"La": {"anions_around": 7.0, "median_bond_angstrom": 2.512}, "Ta": {"anions_around": 5.542, "median_bond_angstrom": 1.942}}, "largest_force_left_ev_angstrom": 0.042, "structure_from_learned_potential": {"lattice_angstrom": [[11.553, 0.0, 0.0], [0.0, 11.553, 0.0], [0.0, 0.0, 11.553]], "sites_fractional": [["La", 0.8043, 0.9903, 0.9482], ["Ta", 0.5219, 0.2864, 0.2729], ["La", 0.6875, 0.8758, 0.2632], ["Ta", 0.4815, 0.8607, 0.9289], ["Ta", 0.218, 0.0743, 0.568], ["O", 0.8361, 0.4425, 0.9667], ["O", 0.67, 0.0956, 0.8341], ["Ta", 0.8773, 0.356, 0.4625], ["O", 0.4392, 0.1648, 0.2183], ["O", 0.4119, 0.9931, 0.8611], ["O", 0.7475, 0.639, 0.91], ["O", 0.8592, 0.2143, 0.5483], ["O", 0.9761, 0.3456, 0.1457], ["Ta", 0.8517, 0.6597, 0.0489], ["O", 0.1279, 0.7603, 0.0619], ["O", 0.6206, 0.5553, 0.3411], ["O", 0.178, 0.4345, 0.7044], ["O", 0.3493, 0.4276, 0.8807], ["O", 0.3945, 0.7413, 0.0166], ["O", 0.1208, 0.3955, 0.9881], ["O", 0.6703, 0.2734, 0.2061], ["O", 0.8389, 0.8724, 0.7601], ["La", 0.6817, 0.7263, 0.7327], ["O", 0.5204, 0.2941, 0.4324], ["Ta", 0.1024, 0.3731, 0.2393], ["O", 0.3885, 0.5442, 0.6724], ["Ta", 0.6619, 0.4995, 0.9591], ["Ta", 0.1237, 0.7265, 0.8964], ["O", 0.4, 0.6482, 0.237], ["O", 0.9404, 0.6275, 0.1873], ["O", 0.0594, 0.9765, 0.2082], ["O", 0.9008, 0.5318, 0.3948], ["O", 0.6089, 0.6341, 0.5584], ["O", 0.2119, 0.0584, 0.0108], ["O", 0.4939, 0.9222, 0.0862], ["Ta", 0.6648, 0.2484, 0.803], ["Ta", 0.2556, 0.0375, 0.8442], ["O", 0.3337, 0.0929, 0.6817], ["O", 0.0241, 0.3073, 0.8212], ["O", 0.0587, 0.3567, 0.3973], ["Ta", 0.5487, 0.5786, 0.1979], ["O", 0.9396, 0.0776, 0.7436], ["O", 0.4608, 0.7405, 0.8067], ["O", 0.4495, 0.8816, 0.3271], ["Ta", 0.4077, 0.5776, 0.8189], ["Ta", 0.9511, 0.332, 0.9773], ["Ta", 0.1419, 0.4384, 0.5426], ["O", 0.5751, 0.5374, 0.819], ["Ta", 0.1229, 0.9243, 0.0623], ["O", 0.2688, 0.8918, 0.1773], ["O", 0.2557, 0.912, 0.5207], ["Ta", 0.7594, 0.1468, 0.2698], ["O", 0.5206, 0.5268, 0.0374], ["O", 0.0014, 0.9333, 0.9569], ["O", 0.1452, 0.9955, 0.7221], ["O", 0.46, 0.4292, 0.2382], ["O", 0.1085, 0.1971, 0.6093], ["Ta", 0.0057, 0.9489, 0.3724], ["Ta", 0.9564, 0.2282, 0.6844], ["O", 0.5147, 0.9091, 0.5696], ["O", 0.1374, 0.5328, 0.2514], ["O", 0.98, 0.9183, 0.542], ["O", 0.5614, 0.2646, 0.6834], ["O", 0.0626, 0.7797, 0.752], ["O", 0.2142, 0.2697, 0.2106], ["La", 0.4624, 0.5029, 0.4854], ["O", 0.7173, 0.5633, 0.1147], ["Ta", 0.4054, 0.8014, 0.1693], ["O", 0.0352, 0.7855, 0.3508], ["O", 0.3298, 0.1266, 0.4608], ["O", 0.8618, 0.0084, 0.3417], ["O", 0.8644, 0.2604, 0.3286], ["O", 0.7531, 0.045, 0.1458], ["O", 0.8143, 0.8077, 0.0851], ["O", 0.9791, 0.6533, 0.9411], ["O", 0.1095, 0.5821, 0.4789], ["O", 0.7695, 0.7448, 0.3805], ["O", 0.5799, 0.7404, 0.1748], ["Ta", 0.7468, 0.6125, 0.4741], ["La", 0.5148, 0.1252, 0.5534], ["La", 0.2704, 0.0833, 0.2611], ["O", 0.238, 0.206, 0.849], ["O", 0.3831, 0.6902, 0.4851], ["O", 0.7414, 0.4299, 0.4979], ["O", 0.8857, 0.191, 0.9839], ["O", 0.6455, 0.0918, 0.3648], ["O", 0.2797, 0.4004, 0.4797], ["O", 0.6362, 0.8611, 0.8985], ["Ta", 0.3995, 0.8442, 0.4803], ["Ta", 0.9816, 0.9144, 0.7031], ["O", 0.6312, 0.3368, 0.9361], ["Ta", 0.0213, 0.6242, 0.3304], ["O", 0.9789, 0.3891, 0.5957], ["Ta", 0.2038, 0.3629, 0.8522], ["O", 0.2403, 0.625, 0.8597], ["O", 0.8253, 0.659, 0.6033], ["O", 0.1148, 0.0609, 0.4138], ["O", 0.2165, 0.8749, 0.9008], ["O", 0.8118, 0.2912, 0.7557]]}, "structure_after_r2scan": {"lattice_angstrom": [[11.72, 0.056, 0.158], [0.056, 11.613, 0.068], [0.158, 0.068, 11.116]], "sites_fractional": [["La", 0.7969, 0.9921, 0.9472], ["Ta", 0.5257, 0.2848, 0.2579], ["La", 0.6739, 0.8695, 0.2681], ["Ta", 0.4719, 0.863, 0.9306], ["Ta", 0.2158, 0.074, 0.5605], ["O", 0.8375, 0.4489, 0.9758], ["O", 0.672, 0.1031, 0.8241], ["Ta", 0.8886, 0.3563, 0.4534], ["O", 0.4511, 0.1611, 0.2025], ["O", 0.4137, 0.9973, 0.8552], ["O", 0.7592, 0.6389, 0.8955], ["O", 0.8685, 0.2162, 0.5527], ["O", 0.9738, 0.3244, 0.1553], ["Ta", 0.8548, 0.655, 0.042], ["O", 0.1178, 0.7624, 0.0647], ["O", 0.6093, 0.5477, 0.3387], ["O", 0.1808, 0.4297, 0.7054], ["O", 0.3416, 0.4294, 0.9078], ["O", 0.3819, 0.7405, 0.0209], ["O", 0.1174, 0.4005, 0.0119], ["O", 0.6785, 0.2635, 0.2077], ["O", 0.8408, 0.8726, 0.7649], ["La", 0.6759, 0.7356, 0.7265], ["O", 0.5118, 0.2944, 0.423], ["Ta", 0.1149, 0.3827, 0.2023], ["O", 0.3989, 0.5271, 0.699], ["Ta", 0.6668, 0.5065, 0.9459], ["Ta", 0.1293, 0.7263, 0.894], ["O", 0.3937, 0.6406, 0.2459], ["O", 0.9381, 0.6162, 0.1822], ["O", 0.0401, 0.9784, 0.2007], ["O", 0.9063, 0.5323, 0.3953], ["O", 0.6101, 0.6326, 0.5571], ["O", 0.2074, 0.0599, 0.0171], ["O", 0.4669, 0.9245, 0.0923], ["Ta", 0.6712, 0.257, 0.798], ["Ta", 0.2587, 0.0444, 0.8434], ["O", 0.3295, 0.1023, 0.6795], ["O", 0.0296, 0.3056, 0.8352], ["O", 0.0618, 0.3691, 0.3786], ["Ta", 0.5426, 0.5788, 0.1934], ["O", 0.9375, 0.0838, 0.7534], ["O", 0.4612, 0.7383, 0.8099], ["O", 0.439, 0.8745, 0.3367], ["Ta", 0.4168, 0.5766, 0.8475], ["Ta", 0.9402, 0.3273, 0.9867], ["Ta", 0.1437, 0.4346, 0.534], ["O", 0.5895, 0.5423, 0.8018], ["Ta", 0.1139, 0.9248, 0.0589], ["O", 0.2513, 0.8854, 0.1868], ["O", 0.2569, 0.9093, 0.5408], ["Ta", 0.7599, 0.1361, 0.2804], ["O", 0.5171, 0.5537, 0.0094], ["O", 0.0042, 0.9343, 0.9356], ["O", 0.1451, 0.0084, 0.7286], ["O", 0.4712, 0.4226, 0.197], ["O", 0.1104, 0.2009, 0.6025], ["Ta", 0.004, 0.9454, 0.3755], ["Ta", 0.9615, 0.232, 0.6879], ["O", 0.5175, 0.9055, 0.5803], ["O", 0.1433, 0.5419, 0.2356], ["O", 0.9879, 0.9265, 0.5525], ["O", 0.5725, 0.2775, 0.6735], ["O", 0.0741, 0.7839, 0.7459], ["O", 0.2267, 0.2774, 0.2069], ["La", 0.4658, 0.4954, 0.5058], ["O", 0.7052, 0.5689, 0.109], ["Ta", 0.3885, 0.796, 0.1795], ["O", 0.0295, 0.7837, 0.3492], ["O", 0.3323, 0.119, 0.4507], ["O", 0.859, 0.0023, 0.3549], ["O", 0.8661, 0.2481, 0.3311], ["O", 0.7468, 0.0334, 0.1535], ["O", 0.8155, 0.8022, 0.0773], ["O", 0.9868, 0.6501, 0.9338], ["O", 0.114, 0.5816, 0.4751], ["O", 0.7662, 0.7317, 0.3652], ["O", 0.5647, 0.7433, 0.1721], ["Ta", 0.7482, 0.6046, 0.4712], ["La", 0.5099, 0.1268, 0.5581], ["La", 0.2796, 0.0845, 0.2414], ["O", 0.2448, 0.2141, 0.8588], ["O", 0.3844, 0.6861, 0.5092], ["O", 0.7492, 0.4265, 0.4912], ["O", 0.8653, 0.1932, 0.9883], ["O", 0.644, 0.0848, 0.3804], ["O", 0.2849, 0.4011, 0.4757], ["O", 0.6264, 0.8666, 0.905], ["Ta", 0.3985, 0.839, 0.4999], ["Ta", 0.9853, 0.9198, 0.7209], ["O", 0.6322, 0.3437, 0.9361], ["Ta", 0.0264, 0.6221, 0.3256], ["O", 0.9831, 0.3897, 0.5945], ["Ta", 0.2045, 0.3679, 0.8623], ["O", 0.2462, 0.6249, 0.8633], ["O", 0.8224, 0.6598, 0.5992], ["O", 0.1229, 0.0504, 0.4051], ["O", 0.2225, 0.8779, 0.902], ["O", 0.8195, 0.3042, 0.7619]]}, "run_times": ["r²SCAN and HSE06 on the channel's crystal in our DFT code (8 atoms): 52 s on 16 vCPUs (AMD EPYC).", "melt, quench and vibrations of the glass with PET-MAD, 6 runs (99 atoms): 1,501 to 2,446 s each on 4 vCPUs (AMD EPYC).", "r²SCAN relaxation of the glass in our DFT code, 6 runs (99 atoms): 170 to 598 s each on 16 vCPUs (AMD EPYC, Intel Xeon).", "levels of the glass in our DFT code, once with HSE06 and twice with dielectric-dependent PBE0, 6 runs (99 atoms): 294 to 474 s each on 16 vCPUs (AMD EPYC, Intel Xeon).", "melt and quench of the insulator on the channel with PET-MAD, 10 runs (245 atoms): 553 to 1,244 s each on 16 vCPUs (AMD EPYC, Intel Xeon).", "r²SCAN relaxation of the stack in our DFT code, 10 runs (245 atoms): 449 to 1,393 s each on 16 vCPUs (AMD EPYC, Intel Xeon)."]}